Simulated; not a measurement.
{"formula": "Hf2FeAl", "space_group": "P4/mmm", "property": "electric field gradients and quadrupole couplings", "method": {"name": "r²SCAN", "program": "dft", "known_error": "In our tests on 74 crystals, none a known magnet or with a U, 83 quadrupole couplings lay typically 10% from the measured ones, but small ones can be far off, and in four salts with nearly degenerate d orbitals Fe's Mössbauer splittings were mostly 1.6 to 3 times too large."}, "notes": ["The gradients are for atoms at rest. Vzz is the tensor's principal value of largest size. A coupling is the size of eQVzz/h, for the isotope's tabulated quadrupole moment Q (Stone, IAEA, INDC(NDS)-0833, 2021).", "Spin–orbit coupling is left out, which can move the gradients at and beside Hf. In our tests it moved some heavy elements' by next to nothing, and Bi's in Bi₂Se₃ by over half.", "The gradients are those of the magnetic state, whose order, uneven filling of the orbitals or slight distortion can give a site a gradient or an asymmetry that the structure's symmetry forbids. Where it makes a site's atoms differ, the largest is given. An NQR line leaves out the hyperfine field of that order, which would split it.", "The remaining notes are on the crystal's structure and ground state.", "r²SCAN puts the magnetic metals Cr, Fe and Co too low in energy beside many of their compounds, so one that has been made can seem unstable, most of all where that element is among its competing phases.", "r²SCAN can give a metal moments that are too large, or that the real one lacks, and can choose the wrong order."], "caution": "Some of these results are doubtful; see the notes after them.", "structure": {"cell": {"a": 3.255, "c": 6.547}, "sites": [["Hf", "2g", 0, 0, 0.229], ["Fe", "1c", 0.5, 0.5, 0], ["Al", "1d", 0.5, 0.5, 0.5]], "relaxed_in": "r²SCAN", "starting_structure": "a calculated one from the Alexandria database"}, "values": {"sites": {"Hf": {"Vzz_1e21_V_per_m2": 4.51, "asymmetry": 0.0, "isotope": "177Hf", "quadrupole_coupling_size_MHz": 368, "highest_NQR_line_MHz": 78.8}, "Fe": {"Vzz_1e21_V_per_m2": 0.84, "asymmetry": 0.0}, "Al": {"Vzz_1e21_V_per_m2": -0.89, "asymmetry": 0.0, "Vzz_axis": "along c", "isotope": "27Al", "quadrupole_coupling_size_MHz": 3.14, "highest_NQR_line_MHz": 0.942}}}, "ground_state": {"method": "r²SCAN", "program": "dft", "energy_above_hull_meV_per_atom": 88, "magnetic_order": "antiferromagnetic"}, "notes_on_the_results": {"notes": ["By Löwdin's projections, Al's p orbital along the axis of Vzz holds 0.92 electrons, and the two across it 0.81 each on average. These counts move charge from anions to cations, so they compare only between sites with like neighbours, and to about 0.03 electron. In our tests an imbalance of under 0.2 electron followed the gradient poorly.", "At Hf and Fe, a coarser mesh of k-points may change the gradient by up to a quarter, or by 0.04 × 10²¹ V/m² where it is small."]}, "run_times": {"this_property": ["r²SCAN single point with electric field gradients, 2 runs (8 atoms, spin-polarised): 24 s (1,350 k-points) and 44 s (2,888 k-points) on 16 vCPUs (Intel Xeon).", "r²SCAN single point (8 atoms, 1,536 k-points, spin-polarised): 36 s on 16 vCPUs (Intel Xeon).", "Together these used 28 vCPU-minutes."]}}